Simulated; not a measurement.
{"material": "amorphous Hf₅₈Sr₂₉Al₇Zr₆ oxide", "family": "amorphous high-κ oxides", "design": {"base": "Hf", "second": "Al", "second_percent": 7, "third": "Zr", "third_percent": 6, "fourth": "Sr", "fourth_percent": 29, "nitrogen": 0}, "nominal_atomic_percent": {"Al": 2.62, "Hf": 21.68, "O": 62.62, "Sr": 10.84, "Zr": 2.24}, "method": "One cell of this glass, which learned potentials quenched from the melt and DFT then relaxed. One cell's values scatter about the glass's. Springs kept the hot anions from pairing. So fast a quench leaves more disorder than a real glass has, and the composition may really crystallise or unmix. VASP then calculated the cells in r²SCAN+rVV10 at one k-point, without spin. A learned potential proposes how the ions follow a strain or a field, and directions in which it slides are pinned. That can leave one cell's modulus a fifth too high. The moduli are Voigt's averages, an upper bound. Neighbours are counted within 1.32 times the cation's usual distance to its three nearest anions, and their means are over the cations. The mean bond length averages each kind of bond's median. The formation energy is from the elements' crystals and molecules, with no correction. The electrons' responses are plain r²SCAN's. The spectrum is of independent electrons on a finer mesh, with the empty bands raised by HSE06's shift. Tauc's line is fitted where α is 30,000 to 200,000 per cm, and no gap is given where it ends well below the cells' lowest transitions. The index is at 633 nm, from ε∞ in a finite field, with that spectrum's dispersion.", "check_against_measurements": {"summary": "Against measurements on dense films and bulk glasses of oxides and oxynitrides, this method's mean error, and its root-mean-square error in a change, were: density 1% low and 5% (45 cases); Young's modulus 18% low and 21% (29 cases); index 1% high and 3% (34 cases); dielectric constant κ 3% low and 37% (76 cases); Tauc gap 13% low and 23% (31 cases, and 1 with no value). Over amorphous materials of all sorts, they were 1% high and 2% for 50 bond lengths, and 1% high and 13% for 53 coordination numbers. No formation energy or thermal conductivity was compared.", "properties": {"density": {"bar": "met", "least_change_taken_as_resolved": "12%"}, "Young's modulus": {"bar": "missed, with an error in a change of 21% (23% among films), against a bar of 11% and 64% for predicting no change", "least_change_taken_as_resolved": "26%"}, "refractive index": {"bar": "missed, with an error in a change of 4.1% among films, against a bar of 3.5% and 19% for predicting no change", "least_change_taken_as_resolved": "7%"}, "dielectric constant κ": {"bar": "missed, with an error in a change of 37% (45% among films), against a bar of 15% and 90% for predicting no change", "least_change_taken_as_resolved": "57%"}, "Tauc gap": {"bar": "missed, with an error in a change of 23%, against a bar of 9% and 39% for predicting no change", "least_change_taken_as_resolved": "26%"}, "mean bond length": {"bar": "missed, with an error in a change of 2.7% among films, against a bar of 2% and 22% for predicting no change", "least_change_taken_as_resolved": "4%"}, "mean coordination number": {"bar": "missed, with an error in a change of 13% (15% among films), against a bar of 10% and 69% for predicting no change", "least_change_taken_as_resolved": "17%"}}}, "atoms_in_the_cell": {"Al": 4, "Hf": 21, "O": 62, "Sr": 10, "Zr": 2}, "density_g_per_cm3": 7.033, "youngs_modulus_gpa": 102.289, "mean_coordination": 6.027, "mean_bond_length_angstrom": 2.195, "formation_energy_ev_per_atom": -3.564, "static_dielectric_constant": 15.583, "refractive_index": 1.93, "tauc_gap_ev": 5.474, "bulk_modulus_gpa": 86.172, "shear_modulus_gpa": 39.277, "electronic_dielectric_constant": 3.625, "hse06_gap_between_levels_at_gamma_ev": 5.002, "failures": [], "structure_from_the_learned_potential": {"cubic_cell_side_angstrom": 11.191, "positions_angstrom": {"Al": [[3.091, 8.43, 10.297], [8.214, 1.409, 8.283], [7.409, 3.005, 5.733], [7.917, 4.134, 8.7]], "Hf": [[3.603, 4.056, 1.714], [10.071, 4.318, 6.463], [5.928, 8.247, 8.265], [6.647, 4.023, 2.061], [4.437, 2.729, 4.558], [9.979, 8.067, 3.222], [6.518, 0.336, 3.477], [1.136, 1.953, 2.193], [5.873, 0.31, 6.555], [8.983, 7.011, 8.366], [4.821, 3.016, 8.002], [9.486, 4.681, 3.054], [9.843, 10.092, 9.347], [2.452, 3.443, 10.046], [1.202, 0.099, 10.631], [4.019, 5.72, 6.243], [9.453, 10.572, 1.261], [3.507, 10.159, 1.493], [1.339, 5.675, 8.231], [0.965, 10.114, 4.204], [8.554, 9.679, 6.049]], "O": [[7.068, 7.097, 9.53], [10.793, 3.087, 2.961], [3.288, 4.502, 8.253], [2.665, 5.704, 2.318], [7.537, 8.054, 7.108], [5.207, 6.578, 7.615], [4.658, 6.982, 4.876], [1.878, 3.303, 0.815], [4.976, 4.558, 3.172], [4.052, 2.253, 9.623], [10.982, 1.153, 0.874], [8.346, 5.335, 7.151], [9.845, 0.844, 8.625], [9.793, 9.031, 7.546], [2.288, 0.494, 1.26], [8.031, 2.569, 9.695], [0.691, 10.437, 8.863], [5.398, 10.705, 1.9], [3.023, 2.584, 3.064], [2.732, 9.689, 3.247], [3.221, 4.179, 5.299], [0.615, 0.907, 3.829], [8.414, 10.808, 10.743], [2.325, 6.627, 6.605], [0.454, 8.16, 4.493], [7.383, 1.293, 5.36], [10.016, 10.794, 5.174], [6.689, 10.079, 5.024], [7.672, 5.663, 3.03], [10.794, 6.397, 7.569], [9.016, 5.198, 9.609], [4.677, 7.859, 9.877], [3.613, 5.022, 10.958], [6.145, 4.362, 8.941], [6.192, 2.348, 3.288], [8.567, 3.814, 1.415], [8.558, 3.501, 4.523], [8.739, 8.144, 4.712], [4.219, 1.811, 6.544], [8.48, 0.534, 2.752], [6.125, 5.756, 0.724], [10.448, 6.333, 2.188], [10.876, 9.771, 2.597], [10.361, 5.364, 4.822], [6.279, 1.572, 8.135], [5.028, 9.87, 7.408], [9.593, 8.055, 9.922], [0.923, 4.804, 9.981], [10.485, 2.389, 5.86], [2.984, 10.187, 10.545], [10.932, 9.99, 11.122], [1.866, 10.341, 5.933], [5.852, 3.846, 5.945], [3.196, 8.212, 0.899], [1.917, 7.438, 9.448], [4.823, 0.572, 4.61], [7.72, 10.908, 7.524], [5.306, 3.163, 0.858], [8.679, 8.778, 1.799], [8.366, 2.959, 7.263], [0.631, 4.009, 7.35], [1.247, 1.884, 9.685]], "Sr": [[6.183, 1.315, 10.754], [4.756, 6.971, 2.462], [10.133, 3.063, 10.673], [4.02, 9.35, 5.238], [0.827, 1.201, 7.278], [7.168, 6.396, 5.3], [1.245, 6.489, 0.545], [1.432, 5.857, 4.357], [0.94, 8.637, 7.278], [8.399, 6.738, 0.41]], "Zr": [[5.324, 5.83, 10.101], [9.833, 1.497, 4.289]]}}, "structure_relaxed_by_dft": {"cubic_cell_side_angstrom": 11.173, "positions_angstrom": {"Al": [[3.092, 8.435, 10.267], [8.202, 1.396, 8.284], [7.387, 3.019, 5.74], [7.906, 4.12, 8.698]], "Hf": [[3.597, 4.046, 1.696], [10.052, 4.319, 6.479], [5.92, 8.252, 8.262], [6.64, 4.023, 2.062], [4.42, 2.722, 4.543], [9.964, 8.055, 3.215], [6.507, 0.342, 3.476], [1.138, 1.951, 2.205], [5.85, 0.324, 6.546], [8.962, 7.0, 8.344], [4.821, 3.017, 8.0], [9.472, 4.676, 3.054], [9.837, 10.057, 9.333], [2.438, 3.44, 10.015], [1.193, 0.1, 10.619], [4.035, 5.69, 6.234], [9.438, 10.565, 1.259], [3.512, 10.146, 1.469], [1.346, 5.667, 8.199], [0.996, 10.087, 4.166], [8.528, 9.661, 6.038]], "O": [[7.073, 7.087, 9.509], [10.777, 3.087, 2.954], [3.285, 4.487, 8.218], [2.659, 5.698, 2.3], [7.509, 8.034, 7.084], [5.151, 6.574, 7.665], [4.688, 6.967, 4.879], [1.881, 3.278, 0.8], [4.963, 4.555, 3.168], [4.039, 2.246, 9.613], [10.957, 1.136, 0.884], [8.308, 5.327, 7.145], [9.836, 0.831, 8.615], [9.763, 8.989, 7.534], [2.26, 0.472, 1.274], [8.023, 2.559, 9.695], [0.691, 10.397, 8.849], [5.399, 10.712, 1.89], [3.015, 2.569, 3.054], [2.759, 9.65, 3.235], [3.194, 4.174, 5.276], [0.616, 0.898, 3.832], [8.391, 10.777, 10.719], [2.332, 6.611, 6.568], [0.454, 8.149, 4.489], [7.347, 1.307, 5.362], [9.986, 10.782, 5.179], [6.685, 10.071, 5.019], [7.67, 5.677, 3.007], [10.769, 6.362, 7.536], [9.022, 5.178, 9.583], [4.701, 7.885, 9.898], [3.614, 5.001, 10.928], [6.14, 4.354, 8.936], [6.175, 2.345, 3.29], [8.554, 3.804, 1.411], [8.515, 3.516, 4.511], [8.725, 8.132, 4.708], [4.215, 1.824, 6.529], [8.465, 0.547, 2.748], [6.106, 5.737, 0.718], [10.444, 6.321, 2.191], [10.855, 9.767, 2.595], [10.339, 5.35, 4.822], [6.273, 1.578, 8.128], [5.012, 9.862, 7.401], [9.6, 8.02, 9.914], [0.927, 4.815, 9.959], [10.456, 2.402, 5.847], [2.992, 10.191, 10.517], [10.911, 9.963, 11.112], [1.872, 10.332, 5.91], [5.825, 3.866, 5.958], [3.166, 8.204, 0.885], [1.945, 7.426, 9.394], [4.805, 0.561, 4.607], [7.703, 10.892, 7.518], [5.3, 3.149, 0.865], [8.665, 8.766, 1.798], [8.353, 2.954, 7.262], [0.64, 3.977, 7.354], [1.234, 1.878, 9.667]], "Sr": [[6.174, 1.298, 10.748], [4.737, 6.965, 2.456], [10.132, 3.064, 10.664], [4.019, 9.314, 5.242], [0.825, 1.189, 7.254], [7.161, 6.378, 5.274], [1.228, 6.5, 0.534], [1.428, 5.828, 4.34], [0.93, 8.619, 7.231], [8.387, 6.718, 0.414]], "Zr": [[5.307, 5.841, 10.067], [9.81, 1.495, 4.283]]}}, "run_times": ["melt and quench on the learned potential PET-MAD-S 1.6, 6 runs (99 atoms): 5,068 to 9,404 s each on 4 vCPUs (AMD EPYC).", "r²SCAN+rVV10 relaxation in VASP, 6 runs (99 atoms): 296 to 876 s each on 16 vCPUs (Intel Xeon).", "r²SCAN response to a field in VASP, 4 runs (99 atoms): 1,063 to 2,208 s each on 16 vCPUs (AMD EPYC, Intel Xeon).", "r²SCAN+rVV10 force constants in VASP, 4 runs (99 atoms): 780 to 1,617 s each on 16 vCPUs (AMD EPYC).", "r²SCAN+rVV10 elastic constants in VASP, 6 runs (99 atoms): 918 to 1,954 s each on 16 vCPUs (AMD EPYC, Intel Xeon).", "HSE06 levels in VASP, 4 runs (99 atoms): 208 to 279 s each on 16 vCPUs (AMD EPYC, Intel Xeon).", "r²SCAN optical spectrum in VASP, 4 runs (99 atoms): 511 to 1,032 s each on 16 vCPUs (AMD EPYC, Intel Xeon)."]}